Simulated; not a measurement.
{"formula": "K2GeAs2", "space_group": "Ibam", "property": "point defect", "of": {"defect": "Ba on K's site"}, "method": {"name": "r²SCAN+rVV10 supercell at one k-point, searched from several starting structures in PBEsol, corrected for its size, and set against HSE06's band edges", "program": "VASP 6.6.1, with our DFT code for the band edges and the permittivity, and pydefect 0.10.1 for the correction"}, "notes": ["Charges from +1 to −1 were calculated, in a supercell of 50 atoms whose images lie 12.3 Å apart. There, at one mean-value k-point, away from Γ, VASP relaxed ten defect structures with PBEsol, and then, with r²SCAN+rVV10, the best at each charge that the defect held. A relaxation stops, often at its first step in the second functional, once it is predicted to gain under 4 meV more in the first or 8 meV in the second, and that gain is counted. One that runs out of steps may have up to 50 meV left. The size correction (after Kumagai and Oba) uses a static permittivity of 7.2 to 16.5 by axis.", "Only the nearest neighbours are listed, so longer bonds may be left out."], "caution": "Some of these results are doubtful; see the notes after them.", "values": {"host_band_gap_eV": 1.57, "stable_charges": [1, 0], "transition_levels": [{"charges": "+1/0", "above_valence_band_eV": 1.41, "below_conduction_band_eV": 0.16, "kind": "shallow donor"}], "formation_energy_with_fermi_level_at_valence_band_top_eV": {"+1": -0.2, "0": 1.22}, "formation_energy_with_fermi_level_in_mid_gap_eV": 0.59, "growth_for_these_energies": {"favours_the_defect": "most", "chemical_potentials_from_elements_at_0_K_eV": {"Ba": -2.07, "K": -0.58}, "in_equilibrium_with": ["solid Ba₂GeAs₂ from the Materials Project"]}}, "structure": {"cell": {"a": 6.957, "b": 13.291, "c": 6.528}, "sites": [["K", "8j", 0.1662, 0.3575, 0], ["Ge", "4a", 0, 0, 0.25], ["As", "8j", 0.1736, 0.1039, 0]], "relaxed_in": "r²SCAN+rVV10", "starting_structure": "a measured one from the Crystallography Open Database"}, "ground_state": {"method": "r²SCAN+rVV10", "program": "our DFT code", "energy_above_hull_meV_per_atom": 0, "magnetic_order": "none"}, "notes_on_the_results": {"notes": ["Aligned by the mean electrostatic potential, HSE06's valence-band top lies 0.23 eV below r²SCAN+rVV10's, and its conduction-band bottom 0.26 eV above r²SCAN+rVV10's, whose gap is 1.09 eV with the supercell's settings. Unless it is said below, a deep level stays put while those edges move, so its depth changes by that edge's shift.", "The level (+1/0) is shallow: no deeper state of its electron was found by a search that began in PBEsol, and a hydrogen-like model with a calculated band mass of 1.1 free-electron masses binds it by roughly 0.16 eV.", "At a charge of +1, it has 6 As at 3.35 to 3.52 Å, 2 Ge at 3.43 Å and 2 K at 4.11 Å, where K had 6 As at 3.37 to 3.57 Å, 2 Ge at 3.41 Å and 2 K at 4.00 Å.", "At a charge of −1 the extra electrons spread widely from each of the search's usual starting structures that settled in PBEsol, whose conduction band lies too low. So four distorted starting structures were relaxed again at a k-point where that band lies 0.17 eV higher. None gave a settled structure with those electrons localised in the gap. A DX centre isn't ruled out.", "With the Fermi level less than 0.20 eV above the valence-band top its energy is below zero, so it would form until it had pushed the Fermi level back.", "The remaining notes are on the crystal's structure and ground state.", "At its size, the gap in r²SCAN+rVV10 is typically 20 to 40% too narrow, by our tests, and can be under half the real one."], "on_the_method": {"known_error": "Twenty donors' levels were 0.15 eV from measured ones on average, but the seven deeper than 0.1 eV were 0.4 off and the worst 1.4; formation energies were 0.5 eV off for Schottky and Frenkel pairs, nearly all in halides, and a like calculation of neutral oxygen vacancies was 0.8 eV off."}}, "run_times": {"this_property": ["Our DFT code, r²SCAN single point, 2 runs (10 atoms): 6 s (32 k-points) and 16 s (128 k-points) on 4 vCPUs (AMD EPYC).", "Our DFT code, r²SCAN single point with band energies, 3 runs (10 atoms, 32 k-points): from 12 s (bands at 17 k-points) to 22 s (bands at 61 k-points) on 4 vCPUs (AMD EPYC), summing to 46 s.", "Our DFT code, HSE06 single point with band energies (10 atoms, 48 k-points, bands at 2 k-points): 22 min on 16 vCPUs (Intel Xeon).", "Our DFT code, r²SCAN single point with band energies (10 atoms, 75 k-points, bands at 4 k-points): 14 s on 4 vCPUs (Intel Xeon).", "Our DFT code, r²SCAN DFPT Γ-point phonons, permittivity and Born charges with their ground state (10 atoms, 75 k-points, further k-points of its own for the field's response): 53 s on 16 vCPUs (Intel Xeon).", "pydefect, finite-size charge corrections, 11 runs: 2 s each on 4 vCPUs (Intel Xeon), summing to 22 s.", "Its runs, timed or not, include those on the perfect crystal, and any on an element, but not those behind its hull of competing phases."]}}